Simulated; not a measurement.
{"formula": "MgHfZr", "space_group": "I4mm", "property": "relaxed structure and formation energy", "method": {"name": "r²SCAN", "program": "dft", "known_error": "On alloys and other crystals with few anions or none in our tests, it missed measured formation enthalpies by 0.05 eV per atom and volumes by 1.5% on average. Its competing phases and elements may have used any of our builds. Put on one zero, their energies agreed within 0.13 meV per atom in nine of ten, but about one magnetic run in fifty ended in another state."}, "notes": ["A learned potential took the relaxation's first steps, and DFT finished it. No distortion of lower symmetry was looked for, except any that an order of spins or orbitals brings, so the crystal may be unstable against one.", "The values with spin–orbit coupling rest on a further run, with no atom moved. All the others leave it out.", "The hull is built from a list of measured and predicted phases of these elements, in the same method. Most of those were relaxed by a learned potential and then loosely by DFT, which in a few left the potential's cell as it was.", "In our tests the cohesive energies of 22 transition metals missed by 0.4 eV per atom on average, and a compound carries its elements' errors in proportion.", "The states at the Fermi level are averaged over about 0.1 eV.", "The formation energy is relative to hcp Mg, hcp Hf and ω-Zr (lower in r²SCAN than its usual form).", "Our list of phases has no other structure of this formula, so none was compared."], "structure": {"cell": {"a": 3.074, "c": 14.616}, "sites": [["Mg", "2a", 0, 0, 0], ["Hf", "2a", 0, 0, 0.3263], ["Zr", "2a", 0, 0, 0.6776]], "relaxed_in": "r²SCAN", "before_relaxation": {"source": "a calculated one from the Alexandria database", "space_group": "I4mm", "cell": {"a": 3.083, "c": 14.548}, "sites": [["Mg", "2a", 0, 0, 0], ["Hf", "2a", 0, 0, 0.3265], ["Zr", "2a", 0, 0, 0.6765]]}}, "values": {"formation_energy_eV_per_atom": 0.008, "energy_above_hull_meV_per_atom": 28, "cohesive_energy_eV_per_atom": 4.58, "band_gap_eV": 0.0, "states_at_fermi_level_per_eV_per_atom": 0.55, "unenhanced_sommerfeld_coefficient_mJ_per_K2_per_mol_of_atoms": 1.3, "density_g_per_cm3": 7.07, "volume_Å3_per_atom": 23.02, "magnetic_order": "none", "formation_energy_with_spin_orbit_eV_per_atom": 0.009, "band_gap_with_spin_orbit_eV": 0.0, "states_at_fermi_level_with_spin_orbit_per_eV_per_atom": 0.55, "dimensions_of_bonding": 3, "is_polar": true, "nearest_neighbours_Å": {"Hf–Hf": 3.07, "Mg–Mg": 3.07, "Zr–Zr": 3.07}, "neighbours": {"Mg": "4 Mg at 3.07 Å, 4 Hf at 3.34 Å and 4 Zr at 3.39 Å [cuboctahedron]", "Hf": "4 Hf at 3.07 Å, 4 Zr at 3.07 Å and 4 Mg at 3.34 Å [cuboctahedron]", "Zr": "4 Zr at 3.07 Å, 4 Hf at 3.07 Å and 4 Mg at 3.39 Å [cuboctahedron]"}, "lowest_mixture_of_other_formulas": [{"formula": "Mg2HfZr2", "space_group": "I4/mmm", "share_of_atoms": 0.417, "formation_energy_eV_per_atom": -0.023, "structure_is_from": "Alexandria"}, {"formula": "MgHf", "space_group": "P4/nmm", "share_of_atoms": 0.333, "formation_energy_eV_per_atom": -0.007, "structure_is_from": "Alexandria"}, {"formula": "HfZr2", "space_group": "P6/mmm", "share_of_atoms": 0.25, "formation_energy_eV_per_atom": -0.03, "structure_is_from": "OQMD"}], "energy_above_that_mixture_meV_per_atom": 28}, "notes_on_the_results": {"notes": ["No lower state came from starting with parallel or opposed spins."]}, "run_times": {"relaxation_and_ground_state": ["The learned potential PET-MAD, first guess at the structure, which DFT may not use (3 atoms): 10 s on 4 vCPUs (Intel Xeon).", "r²SCAN single point, 9 runs: from 6 s (3 atoms, 512 k-points, light settings) to 51 s (6 atoms, 288 k-points, spin-polarised, light settings) on 4 vCPUs, summing to 2.5 min.", "r²SCAN relaxation (3 atoms, 576 k-points, 7 steps): 20 s on 4 vCPUs (Intel Xeon).", "r²SCAN relaxation (3 atoms, 3,125 k-points, 5 steps): 10 s on 16 vCPUs (AMD EPYC).", "r²SCAN single point with band energies (3 atoms, 675 k-points, bands at 283 k-points): 14 s on 4 vCPUs (AMD EPYC).", "r²SCAN single point with density of states (3 atoms, 2,304 k-points): 19 s on 4 vCPUs (AMD EPYC).", "r²SCAN+SOC single point with density of states (3 atoms, 2,304 k-points): 10 s on 16 vCPUs (AMD EPYC).", "Together these used 19 vCPU-minutes."]}}